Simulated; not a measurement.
{"material": "Zn₀.₄₃₇₅Mg₀.₅₆₂₅S₀.₅₆₂₅Se₀.₄₃₇₅/AlAs₀.₉₃₇₅Sb₀.₀₆₂₅ on GaAs(110)", "family": "junctions between semiconductors of different families", "design": {"substrate": "GaAs", "face": "110", "first": "Zn0.4375Mg0.5625S0.5625Se0.4375", "second": "AlAs0.9375Sb0.0625"}, "junction": "Zn₀.₄₃₇₅Mg₀.₅₆₂₅S₀.₅₆₂₅Se₀.₄₃₇₅/AlAs₀.₉₃₇₅Sb₀.₀₆₂₅ on GaAs(110)", "substrate": "GaAs", "face": "110", "method": "VASP. Each layer is strained to the substrate's lattice and relaxed in r²SCAN+rVV10. Its band edges are HSE06's, plus the shift that spin–orbit coupling gives the valence edge in r²SCAN. A superlattice of the two, relaxed in r²SCAN, lines them up. An alloy's conduction edge is the centre of its lowest unfolded valley. Its valence edge comes from the centre of its cell's three top levels, split again by the standard three-band formula, with its parents' calculated splitting under this strain and the cell's own strength of spin–orbit coupling.", "check_against_measurements": {"summary": "Against 14 measured junctions between families, the barrier for holes missed by 0.38 eV on average and by up to 0.75. Ten have germanium or its tin alloy as one side, six of them from one laboratory, and all ten steps came out too large in size. Only two join a III–V to a II–VI, and both came out about 0.2 eV too small. The other two, with silicon and copper chloride, came out 0.6 eV too small, and silicon-rich layers were left out of these rules after that was seen. Ten were measured on (001), where the offset depends on the interface's make-up, and all were calculated on (110). Barriers for electrons missed by 0.34 on average, their changes were no better than predicting none, and the gaps weren't scored.", "properties": {"barrier for holes": {"bar": "missed, with values 0.38 eV off on average against a bar of 0.34, though its error in a change is 0.17 where predicting no change has 0.49", "least_change_taken_as_resolved": "0.65 eV"}}, "failed": {"barrier for electrons": "an error in a change of 0.34 eV, against a bar of 0.17 and 0.33 for predicting no change"}}, "limits": "The atoms are at rest and the interfaces abrupt. Each layer is taken as coherent and uniform, whether or not it could be grown so. This method's gaps are mostly too small, by up to about 0.3 eV in cubic III–V compounds, 0.5 in cubic II–VI ones and 0.9 in ZnO, so it can close a narrow gap that is really open. Real interfaces between families mix and dope each other, which is left out. Against the centre of the top levels in cells of 256 atoms, in r²SCAN without spin–orbit coupling, an alloy's valence edge was mostly within 0.04 eV, but up to 0.12 too low in alloys of very unlike anions, whose highest, partly localised level lay up to 0.18 above it. The small cell also mixes the valleys, so the conduction edge can lie 0.3 eV above the cell's lowest level, and is then uncertain by about 0.1.", "definition": "A barrier is the step in energy that a carrier meets in passing from the first layer into the second, as the mean of the superlattice's two interfaces. For electrons it is the second layer's conduction edge less the first's, and for holes the first layer's valence edge less the second's.", "barriers_eV": {"HSE06": {"electrons": -0.029, "holes": -1.55}, "HSE06 with spin–orbit coupling": {"electrons": -0.029, "holes": -1.569}}, "alignment_as_calculated": "of type I, with both carriers in the second layer, though its smaller barrier is near enough to zero for the method's error to change the type", "first_layer": {"material": "Zn0.4375Mg0.5625S0.5625Se0.4375", "cell": "one special quasirandom structure of 32 atoms", "unstrained_a_by_Vegards_law_A": 5.65, "mean_strain_in_plane_percent": 0.02, "strain_along_growth_axis_percent": -0.17, "mean_tensile_stress_in_plane_GPa": -0.0, "mean_bond_lengths_A": {"Mg–S": 2.448, "Mg–Se": 2.537, "Zn–S": 2.352, "Zn–Se": 2.456}, "band_gap_eV": {"HSE06": 3.444, "HSE06 with spin–orbit coupling": 3.364}, "HSE06_valleys_above_conduction_edge_eV": {"Γ": [0.0], "X": [0.79, 0.79, 0.76], "Δ": [0.96, 0.96, 0.94], "L": [1.3, 1.33, 1.41, 1.41]}, "splitting_of_top_two_valence_bands_from_its_parents_under_this_strain_eV": 0.001, "small_cells_own_highest_level_above_the_valence_edge_eV": 0.033, "structure_before_relaxing": {"cell_A": [[7.992, 0.0, 0.0], [0.0, 11.302, 0.0], [0.0, 0.0, 7.989]], "symbols": ["Mg", "Se", "Zn", "S", "Mg", "Se", "Mg", "S", "Zn", "Se", "Zn", "Se", "Mg", "S", "Zn", "S", "Zn", "S", "Mg", "Se", "Mg", "S", "Mg", "S", "Zn", "S", "Zn", "Se", "Mg", "S", "Mg", "Se"], "positions_A": [[0.0, 0.0, 0.999], [0.0, 1.413, 2.996], [1.998, 2.826, 2.996], [1.998, 4.238, 0.999], [0.0, 0.0, 4.993], [0.0, 1.413, 6.991], [1.998, 2.826, 6.991], [1.998, 4.238, 4.993], [0.0, 5.651, 0.999], [0.0, 7.064, 2.996], [1.998, 8.476, 2.996], [1.998, 9.889, 0.999], [0.0, 5.651, 4.993], [0.0, 7.064, 6.991], [1.998, 8.476, 6.991], [1.998, 9.889, 4.993], [3.996, 0.0, 0.999], [3.996, 1.413, 2.996], [5.994, 2.826, 2.996], [5.994, 4.238, 0.999], [3.996, 0.0, 4.993], [3.996, 1.413, 6.991], [5.994, 2.826, 6.991], [5.994, 4.238, 4.993], [3.996, 5.651, 0.999], [3.996, 7.064, 2.996], [5.994, 8.476, 2.996], [5.994, 9.889, 0.999], [3.996, 5.651, 4.993], [3.996, 7.064, 6.991], [5.994, 8.476, 6.991], [5.994, 9.889, 4.993]]}, "structure_after_relaxing": {"cell_A": [[7.992, 0.0, 0.0], [0.0, 11.302, 0.0], [0.0, 0.0, 7.977]], "symbols": ["Mg", "Se", "Zn", "S", "Mg", "Se", "Mg", "S", "Zn", "Se", "Zn", "Se", "Mg", "S", "Zn", "S", "Zn", "S", "Mg", "Se", "Mg", "S", "Mg", "S", "Zn", "S", "Zn", "Se", "Mg", "S", "Mg", "Se"], "positions_A": [[0.003, -0.027, 1.025], [0.09, 1.505, 3.019], [2.082, 2.934, 2.947], [2.026, 4.333, 1.052], [0.059, -0.14, 4.958], [0.017, 1.427, 6.951], [2.06, 2.91, 7.009], [2.063, 4.203, 4.925], [0.097, 5.698, 0.983], [0.013, 7.113, 2.966], [2.077, 8.461, 3.038], [2.074, 9.823, 0.992], [0.053, 5.575, 5.017], [0.107, 7.016, 7.015], [2.026, 8.39, 6.963], [2.027, 9.727, 5.012], [3.955, 0.098, 0.996], [3.919, 1.453, 2.933], [5.934, 2.86, 3.02], [5.975, 4.407, 0.993], [3.882, 0.025, 4.96], [3.971, 1.395, 7.013], [5.929, 2.855, 6.952], [5.975, 4.282, 4.991], [3.905, 5.755, 1.012], [3.969, 7.08, 2.947], [5.9, 8.41, 2.956], [5.89, 9.889, 1.028], [3.992, 5.678, 4.956], [3.912, 7.006, 7.013], [5.992, 8.293, 7.022], [5.925, 9.792, 4.96]]}}, "second_layer": {"material": "AlAs0.9375Sb0.0625", "cell": "one special quasirandom structure of 32 atoms", "unstrained_a_by_Vegards_law_A": 5.697, "mean_strain_in_plane_percent": -0.81, "strain_along_growth_axis_percent": 0.52, "mean_tensile_stress_in_plane_GPa": -1.3, "mean_bond_lengths_A": {"Al–As": 2.45, "Al–Sb": 2.587}, "band_gap_eV": {"HSE06": 1.865, "HSE06 with spin–orbit coupling": 1.765}, "HSE06_valleys_above_conduction_edge_eV": {"X": [0.05, 0.05, 0.0], "Δ": [0.19, 0.19, 0.14], "L": [0.89, 0.89, 0.77, 0.77], "Γ": [0.84]}, "splitting_of_top_two_valence_bands_from_its_parents_under_this_strain_eV": 0.066, "small_cells_own_highest_level_above_the_valence_edge_eV": 0.004, "structure_before_relaxing": {"cell_A": [[7.992, 0.0, 0.0], [0.0, 11.302, 0.0], [0.0, 0.0, 8.096]], "symbols": ["Al", "As", "Al", "As", "Al", "As", "Al", "As", "Al", "As", "Al", "As", "Al", "As", "Al", "As", "Al", "As", "Al", "As", "Al", "As", "Al", "As", "Al", "As", "Al", "As", "Al", "As", "Al", "Sb"], "positions_A": [[0.0, 0.0, 1.012], [0.0, 1.413, 3.036], [1.998, 2.826, 3.036], [1.998, 4.238, 1.012], [0.0, 0.0, 5.06], [0.0, 1.413, 7.084], [1.998, 2.826, 7.084], [1.998, 4.238, 5.06], [0.0, 5.651, 1.012], [0.0, 7.064, 3.036], [1.998, 8.476, 3.036], [1.998, 9.889, 1.012], [0.0, 5.651, 5.06], [0.0, 7.064, 7.084], [1.998, 8.476, 7.084], [1.998, 9.889, 5.06], [3.996, 0.0, 1.012], [3.996, 1.413, 3.036], [5.994, 2.826, 3.036], [5.994, 4.238, 1.012], [3.996, 0.0, 5.06], [3.996, 1.413, 7.084], [5.994, 2.826, 7.084], [5.994, 4.238, 5.06], [3.996, 5.651, 1.012], [3.996, 7.064, 3.036], [5.994, 8.476, 3.036], [5.994, 9.889, 1.012], [3.996, 5.651, 5.06], [3.996, 7.064, 7.084], [5.994, 8.476, 7.084], [5.994, 9.889, 5.06]]}, "structure_after_relaxing": {"cell_A": [[7.992, 0.0, 0.0], [0.0, 11.302, 0.0], [0.0, 0.0, 8.099]], "symbols": ["Al", "As", "Al", "As", "Al", "As", "Al", "As", "Al", "As", "Al", "As", "Al", "As", "Al", "As", "Al", "As", "Al", "As", "Al", "As", "Al", "As", "Al", "As", "Al", "As", "Al", "As", "Al", "Sb"], "positions_A": [[0.006, 0.006, 1.012], [0.015, 1.436, 3.017], [1.998, 2.857, 3.022], [1.998, 4.232, 1.012], [0.097, 0.092, 5.062], [0.015, 1.436, 7.107], [1.998, 2.857, 7.101], [1.998, 4.234, 5.062], [0.015, 5.631, 1.012], [0.021, 7.029, 3.022], [1.998, 8.482, 3.032], [1.998, 9.883, 1.012], [0.0, 5.652, 5.062], [0.021, 7.029, 7.102], [1.998, 8.482, 7.092], [1.998, 9.878, 5.062], [3.99, 0.006, 1.012], [3.981, 1.436, 3.017], [5.994, 2.836, 3.037], [5.994, 4.232, 1.012], [3.899, 0.092, 5.062], [3.981, 1.436, 7.107], [5.994, 2.836, 7.087], [5.994, 4.233, 5.062], [3.981, 5.631, 1.012], [3.975, 7.029, 3.022], [5.994, 8.397, 2.939], [5.994, 9.89, 1.012], [3.996, 5.652, 5.062], [3.975, 7.029, 7.102], [5.994, 8.397, 7.185], [5.994, 9.882, 5.062]]}}, "superlattice_before_relaxing": {"cell_A": [[7.992, 0.0, 0.0], [0.0, 11.302, 0.0], [0.0, 0.0, 32.15]], "symbols": ["Mg", "Se", "Zn", "S", "Mg", "Se", "Mg", "S", "Zn", "Se", "Zn", "Se", "Mg", "S", "Zn", "S", "Zn", "S", "Mg", "Se", "Mg", "S", "Mg", "S", "Zn", "S", "Zn", "Se", "Mg", "S", "Mg", "Se", "Mg", "Se", "Zn", "S", "Mg", "Se", "Mg", "S", "Zn", "Se", "Zn", "Se", "Mg", "S", "Zn", "S", "Zn", "S", "Mg", "Se", "Mg", "S", "Mg", "S", "Zn", "S", "Zn", "Se", "Mg", "S", "Mg", "Se", "Al", "As", "Al", "As", "Al", "As", "Al", "As", "Al", "As", "Al", "As", "Al", "As", "Al", "As", "Al", "As", "Al", "As", "Al", "As", "Al", "As", "Al", "As", "Al", "As", "Al", "As", "Al", "Sb", "Al", "As", "Al", "As", "Al", "As", "Al", "As", "Al", "As", "Al", "As", "Al", "As", "Al", "As", "Al", "As", "Al", "As", "Al", "As", "Al", "As", "Al", "As", "Al", "As", "Al", "As", "Al", "Sb"], "positions_A": [[0.003, 11.275, 1.025], [0.09, 1.505, 3.019], [2.082, 2.934, 2.947], [2.026, 4.333, 1.052], [0.059, 11.162, 4.958], [0.017, 1.427, 6.951], [2.06, 2.91, 7.009], [2.063, 4.203, 4.925], [0.097, 5.698, 0.983], [0.013, 7.113, 2.966], [2.077, 8.461, 3.038], [2.074, 9.823, 0.992], [0.053, 5.575, 5.017], [0.107, 7.016, 7.015], [2.026, 8.39, 6.963], [2.027, 9.727, 5.012], [3.955, 0.098, 0.996], [3.919, 1.453, 2.933], [5.934, 2.86, 3.02], [5.975, 4.407, 0.993], [3.882, 0.025, 4.96], [3.971, 1.395, 7.013], [5.929, 2.855, 6.952], [5.975, 4.282, 4.991], [3.905, 5.755, 1.012], [3.969, 7.08, 2.947], [5.9, 8.41, 2.956], [5.89, 9.889, 1.028], [3.992, 5.678, 4.956], [3.912, 7.006, 7.013], [5.992, 8.293, 7.022], [5.925, 9.792, 4.96], [0.003, 11.275, 9.002], [0.09, 1.505, 10.996], [2.082, 2.934, 10.923], [2.026, 4.333, 9.029], [0.059, 11.162, 12.935], [0.017, 1.427, 14.928], [2.06, 2.91, 14.985], [2.063, 4.203, 12.901], [0.097, 5.698, 8.959], [0.013, 7.113, 10.943], [2.077, 8.461, 11.014], [2.074, 9.823, 8.969], [0.053, 5.575, 12.993], [0.107, 7.016, 14.992], [2.026, 8.39, 14.94], [2.027, 9.727, 12.989], [3.955, 0.098, 8.972], [3.919, 1.453, 10.909], [5.934, 2.86, 10.997], [5.975, 4.407, 8.97], [3.882, 0.025, 12.937], [3.971, 1.395, 14.99], [5.929, 2.855, 14.928], [5.975, 4.282, 12.968], [3.905, 5.755, 8.989], [3.969, 7.08, 10.923], [5.9, 8.41, 10.932], [5.89, 9.889, 9.005], [3.992, 5.678, 12.933], [3.912, 7.006, 14.989], [5.992, 8.293, 14.998], [5.925, 9.792, 12.936], [0.006, 0.006, 16.965], [0.015, 1.436, 18.97], [1.998, 2.857, 18.975], [1.998, 4.232, 16.965], [0.097, 0.092, 21.015], [0.015, 1.436, 23.06], [1.998, 2.857, 23.054], [1.998, 4.234, 21.015], [0.015, 5.631, 16.965], [0.021, 7.029, 18.975], [1.998, 8.482, 18.985], [1.998, 9.883, 16.965], [0.0, 5.652, 21.015], [0.021, 7.029, 23.055], [1.998, 8.482, 23.045], [1.998, 9.878, 21.015], [3.99, 0.006, 16.965], [3.981, 1.436, 18.97], [5.994, 2.836, 18.99], [5.994, 4.232, 16.965], [3.899, 0.092, 21.015], [3.981, 1.436, 23.06], [5.994, 2.836, 23.04], [5.994, 4.233, 21.015], [3.981, 5.631, 16.965], [3.975, 7.029, 18.975], [5.994, 8.397, 18.892], [5.994, 9.89, 16.965], [3.996, 5.652, 21.015], [3.975, 7.029, 23.055], [5.994, 8.397, 23.138], [5.994, 9.882, 21.015], [0.006, 0.006, 25.064], [0.015, 1.436, 27.069], [1.998, 2.857, 27.074], [1.998, 4.232, 25.064], [0.097, 0.092, 29.113], [0.015, 1.436, 31.158], [1.998, 2.857, 31.153], [1.998, 4.234, 29.113], [0.015, 5.631, 25.064], [0.021, 7.029, 27.073], [1.998, 8.482, 27.083], [1.998, 9.883, 25.064], [0.0, 5.652, 29.113], [0.021, 7.029, 31.154], [1.998, 8.482, 31.143], [1.998, 9.878, 29.113], [3.99, 0.006, 25.064], [3.981, 1.436, 27.069], [5.994, 2.836, 27.089], [5.994, 4.232, 25.064], [3.899, 0.092, 29.113], [3.981, 1.436, 31.158], [5.994, 2.836, 31.138], [5.994, 4.233, 29.113], [3.981, 5.631, 25.064], [3.975, 7.029, 27.073], [5.994, 8.397, 26.991], [5.994, 9.89, 25.064], [3.996, 5.652, 29.113], [3.975, 7.029, 31.154], [5.994, 8.397, 31.236], [5.994, 9.882, 29.113]]}, "superlattice_after_relaxing": {"cell_A": [[7.992, 0.0, 0.0], [0.0, 11.302, 0.0], [0.0, 0.0, 32.15]], "symbols": ["Mg", "Se", "Zn", "S", "Mg", "Se", "Mg", "S", "Zn", "Se", "Zn", "Se", "Mg", "S", "Zn", "S", "Zn", "S", "Mg", "Se", "Mg", "S", "Mg", "S", "Zn", "S", "Zn", "Se", "Mg", "S", "Mg", "Se", "Mg", "Se", "Zn", "S", "Mg", "Se", "Mg", "S", "Zn", "Se", "Zn", "Se", "Mg", "S", "Zn", "S", "Zn", "S", "Mg", "Se", "Mg", "S", "Mg", "S", "Zn", "S", "Zn", "Se", "Mg", "S", "Mg", "Se", "Al", "As", "Al", "As", "Al", "As", "Al", "As", "Al", "As", "Al", "As", "Al", "As", "Al", "As", "Al", "As", "Al", "As", "Al", "As", "Al", "As", "Al", "As", "Al", "As", "Al", "As", "Al", "Sb", "Al", "As", "Al", "As", "Al", "As", "Al", "As", "Al", "As", "Al", "As", "Al", "As", "Al", "As", "Al", "As", "Al", "As", "Al", "As", "Al", "As", "Al", "As", "Al", "As", "Al", "As", "Al", "Sb"], "positions_A": [[0.004, 11.275, 0.924], [0.069, 1.368, 3.025], [2.073, 2.769, 2.953], [2.021, 4.192, 1.029], [0.085, 11.032, 4.965], [0.021, 1.302, 6.956], [2.077, 2.777, 6.991], [2.045, 4.079, 4.913], [0.095, 5.609, 0.899], [0.018, 6.949, 2.962], [2.074, 8.303, 3.02], [2.074, 9.789, 1.026], [0.033, 5.453, 5.028], [0.096, 6.885, 7.023], [2.024, 8.253, 6.961], [2.037, 9.58, 5.001], [3.971, 0.097, 0.956], [3.922, 1.316, 2.994], [5.917, 2.73, 3.007], [5.981, 4.257, 0.948], [3.904, -0.139, 4.99], [3.972, 1.25, 7.02], [5.915, 2.714, 6.928], [5.958, 4.158, 4.974], [3.908, 5.664, 0.939], [3.971, 6.93, 2.943], [5.912, 8.243, 2.959], [5.905, 9.802, 1.064], [3.97, 5.553, 4.961], [3.916, 6.872, 7.021], [5.988, 8.175, 7.018], [5.953, 9.652, 4.948], [0.018, 11.17, 9.02], [0.077, 1.384, 11.039], [2.076, 2.807, 10.925], [2.031, 4.184, 9.012], [0.085, 11.017, 12.959], [0.001, 1.276, 14.983], [2.068, 2.766, 14.927], [2.048, 4.101, 12.883], [0.098, 5.543, 8.949], [0.018, 6.952, 10.945], [2.078, 8.312, 10.998], [2.072, 9.692, 8.969], [0.03, 5.47, 13.033], [0.083, 6.967, 15.02], [2.01, 8.428, 15.064], [2.041, 9.587, 12.974], [3.963, -0.04, 8.986], [3.918, 1.326, 10.924], [5.917, 2.754, 11.012], [5.976, 4.251, 8.957], [3.904, -0.143, 12.915], [3.991, 1.247, 14.973], [5.921, 2.779, 14.988], [5.957, 4.168, 12.991], [3.911, 5.605, 8.991], [3.974, 6.931, 10.931], [5.911, 8.255, 10.901], [5.91, 9.764, 8.996], [3.976, 5.58, 12.977], [3.921, 6.973, 15.032], [5.997, 8.31, 15.021], [5.949, 9.663, 12.879], [0.0, 0.021, 17.07], [0.017, 1.577, 18.967], [2.0, 3.008, 18.968], [2.002, 4.333, 16.941], [0.093, 0.233, 21.014], [0.014, 1.573, 23.057], [1.998, 2.991, 23.067], [1.996, 4.36, 21.025], [0.031, 5.725, 16.989], [0.02, 7.167, 18.965], [2.001, 8.61, 19.01], [2.004, 9.942, 16.962], [-0.003, 5.779, 21.002], [0.02, 7.158, 23.044], [1.998, 8.613, 23.045], [1.997, 10.023, 21.024], [3.993, 0.053, 16.986], [3.978, 1.571, 18.93], [5.991, 2.989, 18.983], [5.99, 4.382, 16.979], [3.902, 0.231, 20.993], [3.979, 1.568, 23.05], [5.991, 2.968, 23.046], [5.993, 4.356, 21.025], [3.966, 5.728, 17.002], [3.973, 7.163, 18.978], [5.987, 8.535, 18.899], [5.986, 9.973, 16.95], [3.996, 5.774, 21.01], [3.974, 7.159, 23.046], [5.992, 8.526, 23.151], [5.994, 10.014, 21.029], [0.005, 0.132, 25.047], [0.012, 1.556, 27.044], [1.997, 2.973, 27.093], [1.999, 4.362, 25.085], [0.101, 0.249, 29.106], [0.029, 1.601, 31.117], [2.006, 2.991, 31.177], [2.001, 4.363, 29.131], [0.015, 5.764, 25.057], [0.019, 7.167, 27.063], [1.995, 8.619, 27.087], [1.997, 10.013, 25.064], [0.003, 5.78, 29.092], [0.034, 7.095, 31.155], [2.012, 8.518, 31.086], [1.992, 10.011, 29.129], [3.988, 0.135, 25.056], [3.982, 1.551, 27.07], [5.992, 2.956, 27.074], [5.991, 4.367, 25.064], [3.897, 0.222, 29.131], [3.971, 1.558, 31.176], [5.99, 2.921, 31.056], [5.99, 4.368, 29.082], [3.979, 5.769, 25.058], [3.977, 7.176, 27.06], [5.996, 8.545, 27.022], [5.993, 10.02, 25.08], [3.992, 5.775, 29.074], [3.96, 7.073, 31.139], [5.978, 8.408, 31.227], [6.002, 10.012, 29.178]]}, "run_times": ["r²SCAN+rVV10 relaxation of a strained layer in VASP, 2 runs (32 atoms): 1,054 to 5,745 s each on 16 vCPUs (AMD EPYC).", "r²SCAN and HSE06 levels of a strained layer in VASP, 2 runs (32 atoms): 622 to 1,490 s each on 16 vCPUs (AMD EPYC).", "r²SCAN levels of a strained layer, without and with spin–orbit coupling, in VASP, 2 runs (32 atoms): 357 to 624 s each on 16 vCPUs (AMD EPYC).", "r²SCAN relaxation of the superlattice in VASP (128 atoms): 3,652 s on 60 vCPUs (AMD EPYC)."]}